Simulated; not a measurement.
{"formula": "ScCuAuIn", "space_group": "F-43m", "property": "relaxed structure and formation energy", "method": {"name": "r²SCAN", "program": "our DFT code", "known_error": "On alloys and other crystals with few anions or none in our tests, it missed measured formation enthalpies by 0.05 eV per atom and volumes by 1.5% on average. Its competing phases and elements may have used any of our builds. Put on one zero, their energies agreed within 0.13 meV per atom in nine of ten, but about one magnetic run in fifty ended in another state."}, "notes": ["A learned potential took the relaxation's first steps, and DFT finished it. No distortion of lower symmetry was looked for, except any that an order of spins or orbitals brings, so the crystal may be unstable against one.", "The values with spin–orbit coupling rest on a further run, with no atom moved. All the others leave it out. In our tests on six compounds, our DFT code and VASP differed by 0.01 eV per atom on average in the coupling's effect on the formation energy.", "The hull is built from a list of measured and predicted phases of these elements, in the same method. Most of those were relaxed by a learned potential and then loosely by DFT, which in a few left the potential's cell as it was.", "In our tests the cohesive energies of 22 transition metals missed by 0.4 eV per atom on average, and a compound carries its elements' errors in proportion.", "The states at the Fermi level are averaged over about 0.1 eV.", "The formation energy is relative to hcp Sc (ferromagnetic in r²SCAN, unlike the real metal; the moments lower that metal by about 40 meV per Sc atom), fcc Cu, fcc Au and tetragonal In.", "Our list of phases has no other structure of this formula, so none was compared."], "values": {"formation_energy_eV_per_atom": -0.51, "energy_above_hull_meV_per_atom": 58, "cohesive_energy_eV_per_atom": 3.95, "band_gap_eV": 0.0, "states_at_fermi_level_per_eV_per_atom": 0.37, "unenhanced_sommerfeld_coefficient_mJ_per_K2_per_mol_of_atoms": 0.88, "density_g_per_cm3": 9.85, "volume_Å3_per_atom": 17.71, "magnetic_order": "none", "formation_energy_with_spin_orbit_eV_per_atom": -0.525, "band_gap_with_spin_orbit_eV": 0.0, "states_at_fermi_level_with_spin_orbit_per_eV_per_atom": 0.39, "dimensions_of_bonding": 3, "is_polar": false, "nearest_neighbours_Å": {"Cu–In": 2.84, "Sc–Au": 2.84, "Sc–Cu": 2.84}, "neighbours": {"Sc": "4 Cu at 2.84 Å, 4 Au at 2.84 Å and 6 In at 3.28 Å", "Cu": "4 Sc at 2.84 Å, 4 In at 2.84 Å and 6 Au at 3.28 Å", "Au": "4 Sc at 2.84 Å, 4 In at 2.84 Å and 6 Cu at 3.28 Å", "In": "4 Cu at 2.84 Å, 4 Au at 2.84 Å and 6 Sc at 3.28 Å"}, "lowest_mixture_of_other_formulas": [{"formula": "ScAuIn", "space_group": "P-62c", "share_of_atoms": 0.438, "formation_energy_eV_per_atom": -0.748, "structure_is_by_analogy": true}, {"formula": "ScCu4In", "space_group": "F-43m", "share_of_atoms": 0.375, "formation_energy_eV_per_atom": -0.3, "structure_is_from": "the Materials Project"}, {"formula": "ScAu2", "space_group": "I4/mmm", "share_of_atoms": 0.125, "formation_energy_eV_per_atom": -0.874, "structure_is_from": "the Materials Project"}, {"formula": "AuIn2", "space_group": "Fm-3m", "share_of_atoms": 0.062, "formation_energy_eV_per_atom": -0.312, "structure_is_from": "the Materials Project"}], "energy_above_that_mixture_meV_per_atom": 58}, "structure": {"cell": {"a": 6.568}, "sites": [["Sc", "4a", 0, 0, 0], ["Cu", "4c", 0.25, 0.25, 0.25], ["Au", "4d", 0.75, 0.75, 0.75], ["In", "4b", 0.5, 0.5, 0.5]], "relaxed_in": "r²SCAN", "before_relaxation": {"source": "a calculated one from the Open Quantum Materials Database", "space_group": "F-43m", "cell": {"a": 6.626}, "sites": [["Sc", "4a", 0, 0, 0], ["Cu", "4c", 0.25, 0.25, 0.25], ["Au", "4d", 0.75, 0.75, 0.75], ["In", "4b", 0.5, 0.5, 0.5]]}}, "notes_on_the_results": {"notes": ["No lower state came from starting with parallel or opposed spins."]}, "run_times": {"relaxation_and_ground_state": ["The learned potential PET-MAD, first guess at the structure, which DFT may not use (4 atoms): 10 s on 4 vCPUs (AMD EPYC).", "Our DFT code, r²SCAN single point, 8 runs: from 4 s (4 atoms, 432 k-points, light settings) to 19 s (8 atoms, 256 k-points, spin-polarised, light settings) on 4 vCPUs (AMD EPYC), summing to 70 s.", "Our DFT code, r²SCAN relaxation, 2 runs (4 atoms): 10 s (8×8×8 k-mesh, 4 steps) and 16 s (14×14×14 k-mesh, 3 steps) on 4 vCPUs (AMD EPYC).", "Our DFT code, r²SCAN single point with band energies (4 atoms, 9×9×9 k-mesh, bands at 108 k-points): 9 s on 4 vCPUs (AMD EPYC).", "Our DFT code, r²SCAN single point with density of states (4 atoms, 2,000 k-points): 10 s on 4 vCPUs (AMD EPYC).", "Our DFT code, r²SCAN+SOC single point with density of states (4 atoms, 2,000 k-points): 9 s on 16 vCPUs (AMD EPYC).", "Together these used 11 vCPU-minutes."]}}